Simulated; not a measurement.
{"formula": "AcIn2PuTe4", "space_group": "P2/m", "property": "relaxed structure and formation energy", "method": {"name": "r²SCAN+rVV10", "program": "dft", "known_error": "On compounds of Pa to Cm in our tests, with or without rVV10, it missed over 50 measured formation enthalpies by 0.07 to 0.08 eV per atom and 147 volumes by 2.2% on average."}, "notes": ["A learned potential took the relaxation's first steps, and DFT finished it. No distortion of lower symmetry was looked for, except any that an order of spins or orbitals brings, so the crystal may be unstable against one.", "The values with spin–orbit coupling rest on a further run, with no atom moved and the spins started along c. All the others leave it out. With Pa to Cm we haven't tested the coupling's effect on the formation energy against measurement, and it can differ much between functionals and between programs.", "The hull is built from a list of measured and predicted phases of these elements, in the same method. Most of those were relaxed by a learned potential and then loosely by DFT, which in a few left the potential's cell as it was.", "In our tests the cohesive energies of Th to Cm missed by up to 1 eV per atom.", "The density takes Pu's mass number as 244.", "A label such as In1 counts that element's sites, in the structure's order.", "Our list of phases has no other structure of this formula, so none was compared.", "A partly filled 5f shell has several states in r²SCAN, and a calculation can end in one that is up to 0.1 eV per atom above the lowest, with another gap and another ranking of the magnetic orders.", "The moments on plutonium are the spins alone, without the orbital moment, which opposes the spin and is usually as large or larger. The real moments on plutonium, and their order, may be quite different, or they may vanish. With five 5f electrons plutonium's real moment is about 1 μB at most, and with six it is zero, so a larger spin here doesn't mean a larger real moment.", "Actinium and plutonium have no stable isotopes, so this crystal is radioactive.", "Its gap is called direct or indirect in the zone of the magnetic cell, which is twice as large as the crystal's primitive cell and folds its bands.", "r²SCAN+rVV10 can choose the wrong magnetic order, or give one to a crystal that really has none."], "caution": "Some of these results are doubtful; see the notes after them.", "values": {"formation_energy_eV_per_atom": -1.073, "energy_above_hull_meV_per_atom": 89, "cohesive_energy_eV_per_atom": 3.93, "band_gap_eV": 0.25, "gap_is_direct": false, "least_direct_gap_eV": 0.32, "density_g_per_cm3": 6.83, "volume_Å3_per_atom": 36.79, "magnetic_order": "antiferromagnetic", "kind_of_order_is_decided_in_this_method": true, "net_moment_μB_per_formula_unit": 0.0, "formation_energy_with_spin_orbit_eV_per_atom": -1.053, "band_gap_with_spin_orbit_eV": 0.25, "dimensions_of_bonding": 3, "is_polar": false, "nearest_neighbours_Å": {"Pu–Te": 3.18, "Ac–Te": 3.3, "In–Te": 3.36}, "neighbours": {"In1": "6 Te (4 at 3.48 and 2 at 3.49 Å) [InTe₆ octahedron, angles 83 to 97°]", "In2": "6 Te at 3.36 Å [InTe₆ octahedron, angles 83 to 97°]", "Ac": "6 Te (4 at 3.30 and 2 at 3.31 Å) [AcTe₆ octahedron]", "Pu": "6 Te at 3.18 Å [PuTe₆ octahedron]", "Te1": "1 Pu at 3.18 Å, 2 Ac at 3.30 Å and 3 In (2 at 3.36 and 1 at 3.49 Å)", "Te2": "2 Pu at 3.18 Å, 1 Ac at 3.31 Å and 3 In (1 at 3.36 and 2 at 3.48 Å)"}, "lowest_mixture_of_other_formulas": [{"formula": "In4Te3", "space_group": "Pnnm", "share_of_atoms": 0.34, "formation_energy_eV_per_atom": -0.377, "structure_is_from": "the Materials Project"}, {"formula": "Ac2Te3", "space_group": "Pnma", "share_of_atoms": 0.312, "formation_energy_eV_per_atom": -1.921, "structure_is_by_analogy": true}, {"formula": "Pu3Te4", "space_group": "I-43d", "share_of_atoms": 0.292, "formation_energy_eV_per_atom": -1.486, "structure_is_by_analogy": true}, {"formula": "In", "share_of_atoms": 0.056}], "energy_above_that_mixture_meV_per_atom": 89}, "structure": {"cell": {"a": 7.997, "b": 4.609, "c": 8.418, "beta": 108.46}, "sites": [["In", "1a", 0, 0, 0], ["In", "1e", 0.5, 0.5, 0], ["Ac", "1f", 0, 0.5, 0.5], ["Pu", "1g", 0.5, 0, 0.5], ["Te", "2m", 0.2583, 0, 0.7353], ["Te", "2n", 0.2699, 0.5, 0.2722]], "relaxed_in": "r²SCAN+rVV10", "before_relaxation": {"source": "a calculated one from the Alexandria database", "space_group": "P2/m", "cell": {"a": 8.02, "b": 4.626, "c": 8.509, "beta": 108.26}, "sites": [["In", "1a", 0, 0, 0], ["In", "1e", 0.5, 0.5, 0], ["Ac", "1f", 0, 0.5, 0.5], ["Pu", "1g", 0.5, 0, 0.5], ["Te", "2m", 0.2576, 0, 0.7329], ["Te", "2n", 0.2744, 0.5, 0.2771]]}}, "notes_on_the_results": {"notes": ["Through its 6 Te, In1 shares edges with 6 In, 4 Ac and 2 Pu, and corners with 6 Pu. Through its 6 Te, In2 shares edges with 6 In, 2 Ac and 4 Pu, and corners with 6 Ac. Through its 6 Te, Ac shares edges with 6 In, 2 Ac and 4 Pu, and corners with 6 In. Through its 6 Te, Pu shares edges with 6 In, 4 Ac and 2 Pu, and corners with 6 In.", "The formation energy is relative to fcc In, fcc Ac, distorted δ-Pu (not its usual form, antiferromagnetic in r²SCAN+rVV10, unlike the real metal) and trigonal Te.", "Spin–orbit coupling changes the gap by at most a third, and on average narrows the direct gaps by under a third of the least one, so the bands are taken not to be inverted by it.", "In r²SCAN+rVV10, a gap as narrow as this crystal's is often half the real one, or less."]}, "run_times": {"relaxation_and_ground_state": ["The learned potential PET-OMat, first guess at the structure, which DFT may not use (8 atoms): 8 s on 4 vCPUs (AMD EPYC).", "r²SCAN+rVV10 single point (8 atoms, 32 k-points, spin-polarised): 2.1 min on 4 vCPUs (Intel Xeon).", "r²SCAN+rVV10 single point, 11 runs (spin-polarised, light settings): from 64 s (8 atoms, 168 k-points) to 2.3 min (16 atoms, 80 k-points) on 16 vCPUs (Intel Xeon), summing to 18 min.", "r²SCAN+rVV10 relaxation, 6 runs (spin-polarised): from 2.3 min (8 atoms, 300 k-points, 4 steps) to 5.0 min (16 atoms, 162 k-points, 2 steps) on 16 vCPUs, summing to 25 min.", "r²SCAN+rVV10 single point with band energies, 3 runs (16 atoms, spin-polarised): from 96 s (24 k-points, bands at 10 k-points) to 4.3 min (162 k-points, bands at 49 k-points) on 16 vCPUs, summing to 7.9 min.", "r²SCAN+rVV10+SOC single point with band energies, 2 runs (16 atoms, 24 k-points): 8.8 min (bands at 10 k-points) and 26 min (with a search for the band edges over many further k-points) on 16 vCPUs.", "Together these used 23 vCPU-hours."]}}